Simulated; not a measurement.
{"formula": "LiNdP4O12", "space_group": "C2/c", "property": "orbital make-up of the electronic states", "method": {"name": "r²SCAN, with Löwdin's projections of the states", "program": "our DFT code", "known_error": "In our tests on 61 crystals, our DFT code and VASP agreed within 0.05 eV on a centre and 1 point on a share nine times in ten, but another choice of orbitals often changes a share by 10 to 60% of itself, and typically moves a centre by 0.1 eV, or by 0.3 for an early metal's d and 0.7 for a metal's p."}, "notes": ["Our DFT code projects the states on free atoms' orbitals, made orthogonal by Löwdin's method, and our own script averages over energy, so counts and shares are approximate.", "A shell's centre is the mean energy of the middle 80% of its filled states, over all its element's atoms, and its marks are the means around their 10% and 90% points. Its count includes its share of the bonds, so a formally empty shell has one too.", "What a shell has below the lowest energy that is counted, as in the 2s bands of N, O and F, is left out, so its count can be short.", "Energies are from the valence-band top, and states are counted down to −12 eV. A shell may have gaps between its marks, so its centre is a mean and needn't be a level. Weight in a distant band can pull a mark far out, and the centre too.", "The shares of the highest filled and the lowest empty state are means over any states that are degenerate with them. Those within 0.3 eV can differ, since a flatter band nearby can outweigh that state.", "The rest of the states lies in shells that aren't named, such as most elements' outer s, or in no orbital, as between the atoms. At the lowest empty state it is so large that the named shells are a poor description. Most metals' empty p shells aren't projected on, so their neighbours' counts and shares take in part of that weight.", "The d shell of Nd is wide enough to take in part of the neighbours' states, so its weight in the filled states can be too high.", "The remaining notes are on the crystal's structure and ground state.", "Nd is calculated as trivalent, with its 4f electrons held in the core, so their moment and levels are left out. Its PAW file is pslibrary's, regenerated with an added f projector that was set by agreement with VASP.", "The gap in r²SCAN is usually too narrow, but the 4f levels that are left out, above all Pr's and Tb's, can really lie inside a wide gap, and make the real one narrower still."], "caution": "The crystal's structure or ground state is in some doubt; see the notes after the results.", "values": {"filled_shells": {"Nd 5d": {"electrons_per_atom": 1.1, "centre_eV": -3.1, "lower_mark_eV": -5.4, "upper_mark_eV": -0.7}, "P 3p": {"electrons_per_atom": 1.1, "centre_eV": -5.32, "lower_mark_eV": -9.6, "upper_mark_eV": -1.7}, "O 2p": {"electrons_per_atom": 5.0, "centre_eV": -2.46, "lower_mark_eV": -6.6, "upper_mark_eV": -0.3}}, "shares_within_0.3_eV_of_the_valence_band_top_percent": {"O 2p": 97, "P 3p": 1, "the rest": 2}, "shares_within_0.3_eV_of_the_conduction_band_bottom_percent": {"Nd 5d": 75, "O 2p": 5, "P 3p": 5, "the rest": 15}, "shares_of_the_highest_filled_state_percent": {"O 2p": 97, "P 3p": 1, "the rest": 1}, "shares_of_the_lowest_empty_state_percent": {"O 2p": 3, "Nd 5d": 3, "the rest": 94}}, "structure": {"cell": {"a": 16.485, "b": 7.066, "c": 9.796, "beta": 126.36}, "sites": [["Li", "4e", 0, 0.2023, 0.25], ["Nd", "4e", 0, 0.7003, 0.25], ["P", "8f", 0.1384, 0.0574, 0.1643], ["P", "8f", 0.1486, 0.3423, 0.5966], ["O", "8f", 0.0655, 0.006, 0.2024], ["O", "8f", 0.0738, 0.4024, 0.4168], ["O", "8f", 0.1144, 0.2207, 0.0502], ["O", "8f", 0.1305, 0.3861, 0.7248], ["O", "8f", 0.1599, 0.1179, 0.5879], ["O", "8f", 0.2438, 0.0864, 0.3454]], "relaxed_in": "r²SCAN", "starting_structure": "a measured one from the Crystallography Open Database"}, "ground_state": {"method": "r²SCAN", "program": "our DFT code", "energy_above_hull_meV_per_atom": 0, "magnetic_order_without_4f_moments": "none"}, "notes_on_the_results": {"notes": ["The remaining notes are on the crystal's structure and ground state.", "Learned potentials relaxed some other structures of this formula and put them higher, and DFT didn't calculate them, so one may still be lower."]}, "run_times": {"this_property": ["Our DFT code, r²SCAN single point with density of states (36 atoms, 5×5×5 k-mesh, 10×10×10 k-mesh for the density of states): 2.3 min on 16 vCPUs (AMD EPYC)."]}}